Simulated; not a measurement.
{"formula": "KCaNpCl6", "space_group": "P-31c", "property": "relaxed structure and formation energy", "method": {"name": "r²SCAN+rVV10", "program": "dft", "known_error": "On compounds of Pa to Cm in our tests, with or without rVV10, it missed over 50 measured formation enthalpies by 0.07 to 0.08 eV per atom and 147 volumes by 2.2% on average."}, "notes": ["A learned potential took the relaxation's first steps, and DFT finished it. No distortion of lower symmetry was looked for, except any that an order of spins or orbitals brings, so the crystal may be unstable against one.", "The values with spin–orbit coupling rest on a further run, with no atom moved and the spins started along c. All the others leave it out. With Pa to Cm we haven't tested the coupling's effect on the formation energy against measurement, and it can differ much between functionals and between programs.", "The hull is built from a list of measured and predicted phases of these elements, in the same method. Most of those were relaxed by a learned potential and then loosely by DFT, which in a few left the potential's cell as it was.", "In our tests the cohesive energies of Th to Cm missed by up to 1 eV per atom.", "The formation energy is relative to bcc K, fcc Ca, α-Np and Cl₂ molecules.", "Our list of phases has no other structure of this formula, so none was compared.", "A partly filled 5f shell has several states in r²SCAN, and a calculation can end in one that is up to 0.1 eV per atom above the lowest, with another gap and another ranking of the magnetic orders.", "The moments on neptunium are the spins alone, without the orbital moment, which opposes the spin and is usually as large or larger. The real moments on neptunium, and their order, may be quite different, or they may vanish.", "Neptunium has no stable isotope, so this crystal is radioactive.", "Its gap is called direct or indirect in the zone of the magnetic cell, which is twice as large as the crystal's primitive cell and folds its bands. r²SCAN puts the filled 5f levels of neptunium too high and the empty ones too low, so the real gap may be much wider than r²SCAN's, as it was by 1.5 to 2 eV in our tests of three dioxides.", "r²SCAN+rVV10 can choose the wrong magnetic order, or give one to a crystal that really has none."], "caution": "Some of these results are doubtful; see the notes after them.", "structure": {"cell": {"a": 7.168, "c": 12.716}, "sites": [["K", "2b", 0, 0, 0], ["Ca", "2c", "1/3", "2/3", 0.25], ["Np", "2d", "2/3", "1/3", 0.25], ["Cl", "12i", -0.0023, 0.3642, 0.6312]], "relaxed_in": "r²SCAN+rVV10", "before_relaxation": {"source": "a calculated one from the Alexandria database", "space_group": "P-31c", "cell": {"a": 7.228, "c": 13.49}, "sites": [["K", "2b", 0, 0, 0], ["Ca", "2c", "1/3", "2/3", 0.25], ["Np", "2d", "2/3", "1/3", 0.25], ["Cl", "12i", 0.0013, 0.367, 0.6378]]}}, "values": {"formation_energy_eV_per_atom": -2.528, "energy_above_hull_meV_per_atom": 62, "cohesive_energy_eV_per_atom": 4.3, "band_gap_eV": 1.92, "gap_is_direct": false, "least_direct_gap_eV": 1.93, "density_g_per_cm3": 3.1, "volume_Å3_per_atom": 31.44, "magnetic_order": "antiferromagnetic", "kind_of_order_is_decided_in_this_method": false, "net_moment_μB_per_formula_unit": 0.0, "formation_energy_with_spin_orbit_eV_per_atom": -2.496, "band_gap_with_spin_orbit_eV": 1.83, "dimensions_of_bonding": 3, "is_polar": false, "nearest_neighbours_Å": {"Ca–Cl": 2.73, "Np–Cl": 2.75, "K–Cl": 3.11}, "neighbours": {"K": "6 Cl at 3.11 Å [KCl₆ octahedron, angles 86 to 94°]", "Ca": "6 Cl at 2.73 Å [CaCl₆ octahedron, angles 82 to 94°]", "Np": "6 Cl at 2.75 Å [NpCl₆ octahedron, angles 81 to 94°]", "Cl": "1 Ca at 2.73 Å, 1 Np at 2.75 Å and 1 K at 3.11 Å"}, "lowest_mixture_of_other_formulas": [{"formula": "KCa2Cl5", "space_group": "P2_1/c", "share_of_atoms": 0.444, "formation_energy_eV_per_atom": -2.702, "structure_is_by_analogy": true}, {"formula": "NpCl3", "space_group": "P6_3/m", "share_of_atoms": 0.333, "formation_energy_eV_per_atom": -2.533, "structure_is_from": "the Materials Project"}, {"formula": "K2NpCl5", "space_group": "Pnma", "share_of_atoms": 0.222, "formation_energy_eV_per_atom": -2.452, "structure_is_by_analogy": true}], "energy_above_that_mixture_meV_per_atom": 62}, "notes_on_the_results": {"notes": ["Through its 6 Cl, Ca shares edges with 3 Np. Through its 6 Cl, Np shares edges with 3 Ca. That count leaves out K.", "The magnetic order is undecided, since the states that were compared may fill their orbitals differently.", "In its magnetic order, a distortion strains the crystal by up to 0.8% and shifts atoms by up to 0.03 Å, which is averaged out in the structure that is given."]}, "run_times": {"relaxation_and_ground_state": ["The learned potential PET-OMat, first guess at the structure, which DFT may not use (18 atoms): 8 s on 4 vCPUs (Intel Xeon).", "r²SCAN+rVV10 single point, 8 runs (spin-polarised): from 30 s (36 atoms, 16 k-points, light settings) to 3.5 min (36 atoms, 45 k-points) on 16 vCPUs, summing to 11 min.", "r²SCAN+rVV10 single point, 2 runs (18 atoms, 32 k-points, spin-polarised, light settings): 83 s to 1.9 min each on 4 vCPUs (Intel Xeon).", "r²SCAN+rVV10 single point, 2 runs (36 atoms, 45 k-points, spin-polarised): 4.7 to 6.6 min each on 32 vCPUs (Intel Xeon).", "r²SCAN+rVV10 relaxation, 5 runs (spin-polarised): from 46 s (18 atoms, 32 k-points, 4 steps) to 23 min (36 atoms, 8 k-points, 6 steps) on 16 vCPUs, summing to 35 min.", "r²SCAN+rVV10 single point with band energies, 3 runs (36 atoms, spin-polarised): from 1.9 min (45 k-points, bands at 57 k-points) to 6.0 min (45 k-points, bands at 42 k-points) on 16 vCPUs, summing to 10 min.", "r²SCAN+rVV10+SOC single point with band energies (36 atoms, 6 k-points, bands at 9 k-points): 57 min on 16 vCPUs (Intel Xeon).", "Together these used 36 vCPU-hours."]}}